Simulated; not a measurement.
{"formula": "RaMg2OsH8", "space_group": "P4_2/mmc", "property": "refractive index and optical absorption", "method": {"name": "r²SCAN by independent particles, moved to HSE06's gap, without excitons, local fields, phonons or spin–orbit coupling", "program": "dft", "known_error": "In our tests on 54 crystals with direct gaps over 1.2 eV, it missed the refractive index measured below the gap by 3% on average, while Abbe numbers were about a quarter too high, and absorption near the edge was often only half the measured."}, "notes": ["If p, d or f levels of Os form a band edge, spin–orbit coupling mixes them, which can brighten a weak or forbidden transition, though not one that parity forbids.", "If this gap lies between the filled and the empty d levels of Os, excitations within that shell can absorb light far below it.", "The onsets share the error of HSE06's gap. In our tests on 13 compounds of Ru, Rh or Os without moments, to which it gave under 2.3 eV, HSE06's gap was always wider than the measured one, by 0.35 eV on average.", "Coordinates of k are in the reciprocal axes of the conventional cell.", "The remaining notes are on the crystal's structure and ground state.", "Nearly all the compounds of Ra from which the hull is built are copies of like elements' compounds, so a missing competing phase is likelier than usual.", "The gap in r²SCAN is typically 20 to 30% too narrow, by our tests.", "With spin–orbit coupling a gap in r²SCAN is usually too narrow, so it needn't be nearer the real one than the gap without."], "caution": "Some of these results are doubtful; see the notes after them.", "structure": {"cell": {"a": 5.031, "c": 10.917}, "sites": [["Ra", "2c", 0, 0.5, 0], ["Mg", "4i", 0, 0.5, 0.3599], ["Os", "2e", 0, 0, 0.25], ["H", "4g", 0, 0, 0.0953], ["H", "4k", 0.2444, 0.5, 0.5], ["H", "8n", 0.2409, 0.2409, 0.25]], "relaxed_in": "r²SCAN", "starting_structure": "a guess, made by putting other elements into another crystal's structure, with its cell estimated from like compounds, by learned potentials and a fit to DFT's volumes"}, "values": {"refractive_index_at_long_wavelengths": 2.03, "electronic_permittivity": 4.14, "refractive_index_at_589_nm": 2.09, "refractive_index_at_589_nm_by_polarisation": {"across c": 2.07, "along c": 2.12}, "birefringence_at_long_wavelengths": 0.042, "birefringence_at_589_nm": 0.05, "abbe_number": 27, "onset_of_direct_absorption_at_1_per_μm_eV": 4.23, "onset_above_band_gap_eV": 0.91, "onset_of_direct_absorption_at_10_per_μm_eV": 5.07, "direct_absorption_at_589_nm_per_μm": 0, "efficiency_of_an_ideal_solar_cell_0.5_μm_thick_by_direct_absorption_percent": 0.4}, "ground_state": {"method": "r²SCAN", "program": "dft", "energy_above_hull_meV_per_atom": 0, "magnetic_order": "none"}, "notes_on_the_results": {"notes": ["Every transition is moved up by 0.83 eV, which makes the least direct gap 3.43 eV, as in HSE06. The band gap in HSE06 is 3.31 eV, and without phonons nothing is absorbed between the two.", "The transition across r²SCAN's least direct gap, at a point near k = (0.5, 0.5, 0.27), is weak: its Kane energy 2|p|²/m is 0.07 eV, as a mean over polarisations (0.10 across c and 0.00 along c). That is summed over the 2 transitions within about 0.03 eV of the lowest. The first transition at that point whose mean Kane energy is 1 eV or more lies 2.53 eV higher.", "Direct absorption that is under 1 per μm, but can still matter in a thick piece, begins at the least direct gap of 3.43 eV.", "The polarisations' onsets lie close together: their spread, from where one reaches 1 per μm to where all do, is 0.07 eV.", "Up to 10 eV, the mean ε₂, smoothed by 0.1 eV, has peaks of 7.0 at 7.1 eV and 7.0 at 8.3 eV.", "Spin–orbit coupling, which is left out, narrows the least direct gap by 0.26 eV, and may move the onsets by as much."]}, "run_times": {"this_property": ["HSE06 single point with band energies (24 atoms, 75 k-points, bands at 7 k-points): 40 s on 32 vCPUs (Intel Xeon).", "r²SCAN single point with independent-particle optics, 2 runs (24 atoms, 64 k-points): 42 s (1 k-point for the optics, 56 empty bands) and 7.9 min (84 empty bands, k·p interpolation between the k-points) on 4 vCPUs (Intel Xeon).", "Together these used 56 vCPU-minutes."]}}